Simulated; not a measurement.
{"formula": "Ba3MgGeN4", "space_group": "Pnna", "property": "surface energy and band edges", "of": {"face": "(1 0 0)", "termination": "2 Ba, with 2 N at 0.89 Å and 2 N at 1.53 Å beneath it as cut"}, "method": {"name": "r²SCAN on a slab, with HSE06 for the band edges that are marked so", "program": "dft", "known_error": "In our tests on ten faces, ionisation energies were on average 0.4 eV off in HSE06 and 0.8 in r²SCAN, and up to 1.1 and 1.7 too low (MgO), and seven faces' affinities 0.3 and 0.4 eV off on average, and up to 0.9 and 1.2; the surface energy is untested."}, "notes": ["The band edges are the crystal's own, and leave out the face's states in the gap.", "The cut isn't flat, but goes round some atoms.", "The slab is bare and stoichiometric. A learned potential (PET-OMat) chose its cut and starting positions, from which r²SCAN relaxed it, with its middle held. A reconstruction may have been missed.", "The remaining notes are on the crystal's structure and ground state.", "The gap in r²SCAN is typically 20 to 30% too narrow, by our tests."], "caution": "Some of these results are doubtful; see the notes after them.", "structure": {"cell": {"a": 6.217, "b": 10.576, "c": 10.141}, "sites": [["Ba", "4c", 0.25, 0, 0.0904], ["Ba", "8e", 0.1147, 0.1558, 0.41], ["Mg", "4d", 0.6618, 0.25, 0.25], ["Ge", "4c", 0.25, 0, 0.7666], ["N", "8e", 0.0282, 0.0838, 0.6661], ["N", "8e", 0.1315, 0.6352, 0.6334]], "relaxed_in": "r²SCAN", "starting_structure": "a calculated one from the Materials Project", "slab": {"atoms": 108, "thickness_A": 18.7, "surface_cell": {"a": 10.14, "b": 10.58, "gamma": 90.0}}}, "values": {"surface_energy_J_per_m2": 0.89, "ionisation_energy_eV": 1.37, "electron_affinity_eV": -0.46, "ionisation_energy_hse06_eV": 1.58, "electron_affinity_hse06_eV": -0.79, "gap_at_face_eV": 0.24, "empty_surface_states_below_conduction_bottom_eV": 1.59, "tensile_surface_stress_averaged_over_directions_N_per_m": 0.9, "outer_atoms_move_out_from_slab_middle_A": {"Ba": 0.43}}, "ground_state": {"method": "r²SCAN", "program": "dft", "energy_above_hull_meV_per_atom": 0, "magnetic_order": "none"}, "notes_on_the_results": {"notes": ["The ionisation energy lies outside the usual range, so it may be wrong.", "Relaxing moves Ba atoms by up to 1.9 Å, so the values are of a face that has rearranged, and may no longer end as it was cut.", "The lowest of the face's empty states lies only 1.14 eV under the vacuum level, and so may reach well outside the face.", "The cut breaks 18.6 Ba–N (2.76 to 3.14 Å) bonds per nm², besides 3.7 Ba–N (3.54 Å) contacts, for the two new faces together."]}, "run_times": {"this_property": ["The learned potential PET-OMat, first guess at the structure, which DFT may not use (36 atoms): 9 s on 4 vCPUs (AMD EPYC).", "The learned potential PET-OMat, screening and relaxations of candidate slabs, 4 runs: from 1.7 min (at most 128 atoms, 1 face) to 8.5 min (at most 128 atoms, 12 faces) on 16 vCPUs, summing to 20 min.", "r²SCAN relaxation in a fixed cell, 8 runs (cell with vacuum): from 24 s (72 atoms, 6 k-points, 6 steps) to 3.4 min (108 atoms, 6 k-points, 7 steps) on 16 vCPUs, summing to 10 min.", "r²SCAN single point, 14 runs: from 8 s (72 atoms, 2 k-points, cell with vacuum) to 2.3 min (108 atoms, 8 k-points, cell with vacuum) on 16 vCPUs, summing to 8.2 min.", "r²SCAN single point, 2 runs (36 atoms): 22 s (24 k-points) and 28 s (32 k-points) on 4 vCPUs (AMD EPYC).", "r²SCAN single point with band energies, 4 runs (108 atoms, cell with vacuum): from 2.4 min (8 k-points, bands at 17 k-points) to 4.6 min (9 k-points, bands at 14 k-points) on 16 vCPUs (Intel Xeon), summing to 14 min.", "r²SCAN single point with band energies, 2 runs (36 atoms, bands at 1 k-point): 20 s (12 k-points) and 23 s (16 k-points) on 4 vCPUs (AMD EPYC).", "HSE06 single point with band energies (36 atoms, 16 k-points, bands at 2 k-points): 36 s on 32 vCPUs (AMD EPYC).", "HSE06 single point, 4 runs (72 atoms, cell with vacuum): from 58 s (2 k-points) to 2.9 min (4 k-points) on 16 vCPUs, summing to 6.6 min.", "Together these used 16 vCPU-hours.", "These runs were for 4 cuts of its faces together."]}}